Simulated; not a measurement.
{"formula": "BaYCuTe2S", "space_group": "Cmcm", "property": "Seebeck coefficient against doping and temperature", "of": {"carriers": "holes"}, "method": {"name": "Boltzmann equation at a constant relaxation time, on r²SCAN's bands with spin–orbit coupling and without rVV10", "program": "The DFT code and BoltzTraP2 26.3.1", "known_error": "In our tests on 18 doped crystals with gaps under 1 eV in r²SCAN, it missed 76 measured coefficients by 24 μV/K in the median, and nine in ten by under 100. Our checks add no k-points between the lines that a note describes, so a value can occasionally be off by several times what they show, above all where many bands cross near an edge, as in a supercell."}, "notes": ["Each mass is that of one parabolic band with as many holes and the same conductivity or Seebeck coefficient. Those are of the holes alone, and count the undoped crystal's own among them.", "The values without an axis are for grains of all orientations side by side.", "While one sign of carrier conducts, the coefficient depends on how the relaxation time changes with energy, and not on its length. The second set of values has scattering in proportion to the density of states, which in doped crystals missed measurements by more, nearly always falling short, and sometimes had the wrong sign.", "Doping only moves the Fermi level in the static crystal's bands, which is crude at 10²¹ per cm³. Phonon drag and polarons are left out, and whether the crystal can be so doped or so heated isn't calculated.", "The remaining notes are on the crystal's structure and ground state.", "r²SCAN+rVV10 puts Cu's and Ag's filled d levels too high, so such a compound's gap is typically 0.6 to 1.1 eV too narrow, and can close.", "With spin–orbit coupling a gap in r²SCAN+rVV10 is usually too narrow, so it needn't be nearer the real one than the gap without."], "caution": "Some of these results are doubtful; see the notes after them.", "structure": {"cell": {"a": 4.253, "b": 14.665, "c": 10.612}, "sites": [["Ba", "4c", 0, 0.2783, 0.25], ["Y", "4a", 0, 0, 0], ["Cu", "4c", 0, 0.5241, 0.25], ["Te", "8f", 0, 0.3586, 0.5625], ["S", "4c", 0, 0.9431, 0.25]], "relaxed_in": "r²SCAN+rVV10", "starting_structure": "a calculated one from the Open Quantum Materials Database"}, "values": {"net_doping_per_cm3": [1e+18, 1e+19, 1e+20, 1e+21], "seebeck_coefficient_microvolt_per_K": {"300 K": [420, 233, 103, 34], "600 K": [544, 354, 184, 72], "900 K": [182, 416, 245, 107]}, "seebeck_coefficient_with_scattering_by_density_of_states_microvolt_per_K": {"300 K": [346, 159, 35, -1], "600 K": [447, 259, 96, 7], "900 K": [-56, 304, 148, 22]}, "seebeck_coefficient_by_axis_microvolt_per_K": {"a": {"300 K": [416, 228, 98, 32], "600 K": [538, 348, 180, 68], "900 K": [174, 411, 240, 101]}, "b": {"300 K": [436, 249, 116, 34], "600 K": [563, 371, 196, 68], "900 K": [271, 429, 250, 97]}, "c": {"300 K": [405, 219, 91, 44], "600 K": [522, 334, 167, 115], "900 K": [11, 406, 251, 164]}}, "conductivity_over_relaxation_time_1e18_per_ohm_m_s": {"300 K": [0.053, 0.51, 4.1, 28], "600 K": [0.042, 0.41, 3.7, 26], "900 K": [0.077, 0.35, 3.3, 24]}, "conductivity_over_relaxation_time_by_axis_1e18_per_ohm_m_s": {"a": {"300 K": [0.094, 0.9, 6.8, 45], "600 K": [0.072, 0.7, 6.2, 42], "900 K": [0.13, 0.59, 5.4, 38]}, "b": {"300 K": [0.044, 0.43, 4.0, 31], "600 K": [0.04, 0.4, 3.8, 29], "900 K": [0.072, 0.36, 3.4, 26]}, "c": {"300 K": [0.021, 0.19, 1.4, 6.4], "600 K": [0.014, 0.14, 1.2, 7.3], "900 K": [0.031, 0.11, 1.0, 8.1]}}, "undoped_seebeck_coefficient_microvolt_per_K": {"300 K": null, "600 K": -117, "900 K": -110}, "undoped_seebeck_coefficient_with_scattering_by_density_of_states_microvolt_per_K": {"300 K": -262, "600 K": -295, "900 K": -274}, "undoped_seebeck_coefficient_by_axis_microvolt_per_K": {"a": {"300 K": -56, "600 K": -110, "900 K": -118}, "b": {"300 K": -51, "600 K": -18, "900 K": -11}, "c": {"300 K": -386, "600 K": -314, "900 K": -259}}, "undoped_conductivity_over_relaxation_time_1e18_per_ohm_m_s": {"300 K": 2e-06, "600 K": 0.0043, "900 K": 0.076}, "undoped_conductivity_over_relaxation_time_by_axis_1e18_per_ohm_m_s": {"a": {"300 K": 3.4e-06, "600 K": 0.0073, "900 K": 0.13}, "b": {"300 K": 1.6e-06, "600 K": 0.0036, "900 K": 0.064}, "c": {"300 K": 1e-06, "600 K": 0.0021, "900 K": 0.036}}, "undoped_carriers_of_each_sign_per_cm3": {"300 K": 17000000000000.0, "600 K": 4.2e+16, "900 K": 8.1e+17}, "fermi_level_below_the_valence_band_top_eV": {"300 K": [-0.06, 0.01, 0.11, 0.34], "600 K": [-0.19, -0.07, 0.08, 0.33], "900 K": [-0.32, -0.17, 0.02, 0.3]}, "conductivity_mass_in_electron_masses": {"300 K": [0.53, 0.56, 0.69, 1.0], "600 K": [0.67, 0.68, 0.76, 1.1], "900 K": [0.8, 0.81, 0.86, 1.2]}, "seebeck_mass_in_electron_masses": {"300 K": [0.56, 0.59, 0.8, 1.1], "600 K": [0.77, 0.78, 0.9, 1.2], "900 K": [0.94, 0.94, 1.0, 1.3]}, "highest_power_factor_over_relaxation_time_1e10_W_per_m_K2_s": {"300 K": 4.9, "600 K": 15, "900 K": 28}, "doping_at_that_power_factor_per_cm3": {"300 K": 2e+20, "600 K": 3e+20, "900 K": 7e+20}, "seebeck_coefficient_at_that_power_factor_microvolt_per_K": {"300 K": 75, "600 K": 117, "900 K": 122}, "with_a_coefficient_of_at_least_100_microvolt_per_K": {"highest_power_factor_over_relaxation_time_1e10_W_per_m_K2_s": {"300 K": 4.4}, "doping_at_that_power_factor_per_cm3": {"300 K": 1e+20}, "seebeck_coefficient_at_that_power_factor_microvolt_per_K": {"300 K": 100}}, "gap_of_these_bands_eV": 0.68}, "ground_state": {"method": "r²SCAN+rVV10", "program": "dft", "energy_above_hull_meV_per_atom": 14, "magnetic_order": "none"}, "notes_on_the_results": {"notes": ["The undoped crystal's own electrons and holes change the coefficient by 10 μV/K or more up to 10¹⁹ per cm³ at 900 K, and the second set's often at heavier doping and lower temperature too. Those values hang on the gap, and on giving electrons and holes the same relaxation time. r²SCAN usually makes a gap too narrow. HSE06 gives these bands a gap of 1.06 eV.", "The bands have a gap of 0.68 eV, against a gap of 0.80 eV without spin–orbit coupling.", "Within 0.3 eV of their top, the valence bands have maxima at Γ (one valley) and at Γ (one valley, 0.12 eV lower).", "The sums count the calculated bands' states within 1.2 eV of the band edges, with BoltzTraP2's limit on the Fermi function's argument (fd._FD_XMAX) set to 60. For the second set, our script finds the mean squared velocity at each energy in bins of 0.005 meV, on up to eight randomly shifted k-meshes.", "BoltzTraP2 interpolated the bands from 300 k-points that symmetry leaves distinct, and misses further points near the edges by about 1 meV. The crystal's lattice planes lie up to 10.6 Å apart, so each k-point near a band edge was put on a line of 12 across the zone, at right angles to those planes. As a check, the sums were repeated with lines of half as many, and with a Fourier series that is smoother from one line to the next, each time with other random shifts. That changes the given tables of Seebeck coefficients and conductivities by 5% or less, with a coefficient's size taken as at least 86 μV/K and at most 500. Any that it changes by over 5%, or doesn't give, is null, as is an axis's coefficient wherever its conductivity is. So is any mass or power factor that rests on one, or itself changes by over 10%, or whose best doping isn't settled.", "The undoped values hang on the gap, and the coefficient above all on the assumption that electrons and holes have the same relaxation time. At 300 and 600 K they hold only for a perfect crystal, since a real one's defects can outnumber so few carriers.", "The highest power factor is sought among the dopings of 10¹⁷ to 10²¹ per cm³ that give the coefficient the carriers' own sign, and leave the Fermi level within 0.5 eV of the gap. At 300 K its coefficient is under 100 μV/K in size, so the carriers' own conduction of heat would leave a poor thermoelectric."]}, "run_times": {"this_property": ["r²SCAN single point, 2 runs (12 atoms): 11 s (48 k-points) and 18 s (120 k-points) on 4 vCPUs (AMD EPYC).", "r²SCAN single point with band energies (12 atoms, 80 k-points, bands at 99 k-points): 16 s on 16 vCPUs (AMD EPYC).", "r²SCAN single point with band energies (12 atoms, 80 k-points, bands at 8 k-points): 15 s on 4 vCPUs (AMD EPYC).", "r²SCAN+SOC single point with band energies, 3 runs (12 atoms, 81 k-points): from 23 s (bands at 28 k-points) to 50 s (bands at 84 k-points) on 16 vCPUs (AMD EPYC), summing to 1.8 min.", "r²SCAN+SOC single point with band energies (12 atoms, 81 k-points, bands at 166 k-points): 3.4 min on 16 vCPUs (Intel Xeon).", "BoltzTraP2, band interpolation and Boltzmann transport, 3 runs (12 atoms, 10 bands): from 10 s (300 irreducible k-points) to 12 s (216 irreducible k-points) on 4 vCPUs (AMD EPYC), summing to 34 s.", "BoltzTraP2, band interpolation and search for valleys (12 atoms, 10 bands, 140 irreducible k-points): 2 s on 4 vCPUs (AMD EPYC).", "Together these used 94 vCPU-minutes."]}}